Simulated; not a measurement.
{"molecule": "Ir(hfac)(CO)", "what": "The cross section and rate for the ionisation of carbonyl(hexafluoroacetylacetonato)iridium by electrons, with its polarisability, in the gas", "formula": "C6HF6IrO3", "ligands": {"hfac": "hexafluoroacetylacetonato", "CO": "carbonyl"}, "about": "Each species is calculated as one molecule in vacuum, in its lowest form found. Molecules are chosen to fill series, and some have never been made.", "series": ["The ions of Ir(CO)X, in the gas", "The ions of Ir(hfac)L (L neutral), in the gas", "The ions of Ir(hfac)(CO)ₙ, in the gas"], "method": {"structure": "The lowest form found of the neutral, a singlet, from starts that the learned potential OrbMol-v2 proposed. It was relaxed in ωB97X-D3(BJ), in PySCF.", "cross_section": "The binary-encounter-Bethe (BEB) model of Kim and Rudd (Phys. Rev. A 50, 3954), a formula with no fitted constant, on the binding and kinetic energies of Hartree–Fock orbitals from PySCF 2.15.1. Those are in def2-TZVP. The level with the largest share (100%) of the orbital that ωB97X-D3(BJ)'s ion lacks is moved to ωB97M-V's vertical ionisation energy, as is any that lies above that, and the others keep Hartree–Fock's energies, which are often too deep. The rates depend strongly on those levels, so they're rougher than the peak. It's the total over all the ions that a collision gives, but leaves out excitation followed by autoionisation. Orbitals of like energies are listed together. Atoms beyond Ne have that basis uncontracted, and SBKJC core potentials, after Huo and Kim (Chem. Phys. Lett. 319, 576). Ionisation from those cores is left out.", "on_G₀W₀'s_levels": "The same sum, on ωB97X-D3(BJ)'s orbitals in that basis, with their binding energies from PySCF's G₀W₀ (density-fitted, by analytic continuation), and with no level moved. Each estimates a band of the photoelectron spectrum, without spin–orbit coupling, though beyond about 20 eV a real band often breaks up into satellites. Levels that DFT puts deeper than 40 eV only keep DFT's energies, and are marked so. A level's make-up is Löwdin's, in the free atoms' orbitals.", "dipole_and_polarisability": "ωB97M-V without its VV10 term, in PySCF, with all electrons in x2c-TZVPPall and diffuse functions. The polarisability is the electronic part alone, from the dipole in small static fields."}, "checks_against_measurements": ["On 1 measured peak cross section of a transition metal's compound, BEB on Hartree–Fock's levels is off by 0.30 Å² (2.0%), but that is too few to judge. BEB on G₀W₀'s levels is off by 9.7%.", "The rates, and the cross sections away from the peak, aren't checked.", "On 23 measured first photoelectron bands of transition metals' compounds (mostly closed shells), G₀W₀ is off by a mean of 0.25 eV (2.6%) and at most 0.7 eV, which passes the limit of 5% that was set beforehand. Their deeper levels aren't checked.", "On 16 measured polarisabilities (of hydrides, halides, three metallocenes and OsO4), ωB97M-V is off by a mean of 0.31 Å³ (3.6%), which passes the limit of 6% that was set beforehand, as do its trends. It had no case like this one, so this counts as unchecked."], "vertical_ionisation_energy_eV": {"ωB97M-V": 8.39, "PBE0-D3(BJ)": 8.44, "r²SCAN-D4": 8.47, "B2GP-PLYP-D3(BJ)": 8.67}, "Hartree–Fock_orbitals_[binding_eV,kinetic_eV,electrons]": [[9.5, 48.5, 2, "moved to the ionisation energy"], [10.1, 54.3, 2], [10.5, 57.7, 2], [11.6, 44.4, 2], [11.6, 61.6, 2], [14.1, 66.1, 2], [15.2, 63.3, 2], [16.8, 55.8, 4], [17.5, 52.8, 6], [17.7, 66.6, 2], [18.3, 94.5, 4], [18.4, 63.0, 2], [18.8, 89.0, 8], [19.2, 59.7, 2], [19.9, 82.2, 8], [20.7, 63.9, 2], [21.7, 64.9, 4], [22.4, 61.3, 2], [23.1, 74.4, 8], [24.3, 60.9, 2], [25.3, 69.3, 2], [27.5, 68.4, 2], [28.8, 63.2, 2], [30.7, 49.9, 2], [39.6, 71.3, 4], [40.9, 77.2, 2], [45.2, 105.0, 8], [47.7, 91.1, 4], [66.5, 59.9, 6], [113.9, 45.6, 2], [309.3, 436.0, 8], [314.1, 436.5, 4], [561.5, 794.4, 6], [717.4, 1013.4, 12]], "BEB_cross_section_Å²": {"10 eV": 0.248, "12 eV": 0.9, "15 eV": 2.25, "20 eV": 4.91, "30 eV": 11.5, "50 eV": 18.8, "70 eV": 21.8, "100 eV": 22.9, "200 eV": 20.4, "500 eV": 13.2, "1000 eV": 8.31}, "its_peak": {"eV": 103, "Å²": 22.9}, "BEB_rate_coefficient_for_Maxwellian_electrons_m³_per_s": {"kT = 2 eV": {"value": 4.7e-16, "with_the_methods'_highest_and_lowest_ionisation_energies": [4.2e-16, 4.7e-16]}, "kT = 3 eV": {"value": 3.3e-15, "with_the_methods'_highest_and_lowest_ionisation_energies": [3.1e-15, 3.3e-15]}, "kT = 5 eV": {"value": 2.1e-14, "with_the_methods'_highest_and_lowest_ionisation_energies": [2e-14, 2.1e-14]}, "kT = 10 eV": {"value": 1.2e-13, "with_the_methods'_highest_and_lowest_ionisation_energies": [1.2e-13, 1.2e-13]}}, "on_G₀W₀'s_levels": {"G₀W₀_levels_[binding_eV,kinetic_eV,electrons,make-up]": [[8.4, 48.1, 2, "77% Ir 5d, 20% Ir 6s"], [8.7, 58.0, 2, "71% Ir 5d"], [9.2, 56.6, 2, "74% Ir 5d"], [9.9, 63.6, 2, "73% Ir 5d, 21% O 2p"], [10.7, 44.5, 2, "51% C 2p, 23% O 2p"], [12.2, 68.5, 2, "48% O 2p, 25% C 2p"], [13.3, 67.5, 2, "45% O 2p, 20% F 2p"], [15.2, 69.6, 2, "44% F 2p, 22% C 2p"], [15.3, 79.2, 4, "58% F 2p, 26% O 2p"], [15.6, 91.7, 4, "88% F 2p"], [15.8, 86.0, 2, "81% F 2p"], [16.0, 64.0, 4, "38% O 2p, 26% F 2p"], [16.0, 68.2, 2, "40% F 2p, 38% O 2p"], [16.1, 56.6, 2, "41% O 2p, 28% C 2p"], [16.2, 84.3, 4, "77% F 2p"], [16.4, 70.2, 2, "57% F 2p, 20% O 2p"], [17.1, 58.2, 2, "28% O 2p, 25% F 2p"], [17.1, 67.6, 2, "61% F 2p"], [17.3, 82.5, 6, "90% F 2p"], [18.2, 61.2, 2, "40% O 2p, 32% C 2p"], [18.9, 62.9, 2, "29% C 2p, 26% O 2p"], [19.0, 63.2, 2, "37% O 2p"], [19.7, 61.5, 2, "24% O 2p, 23% F 2p"], [20.7, 74.1, 8, "66% F 2p"], [21.5, 62.0, 2, "40% F 2p, 32% C 2p"], [22.5, 73.3, 2, "48% F 2p, 20% C 2p"], [24.2, 69.5, 2, "33% F 2p, 23% C 2p"], [25.1, 63.5, 2, "30% C 2p, 27% C 2s"], [26.1, 50.9, 2, "49% C 2s, 29% C 2p"], [33.5, 72.4, 4, "58% O 2s"], [34.6, 78.4, 2, "57% O 2s"], [38.6, 105.3, 8, "81% F 2s"], [40.2, 89.3, 4, "68% F 2s, 21% C 2s", "DFT's"], [58.9, 60.7, 2, "100% Ir 5p", "DFT's"], [60.3, 60.3, 4, "98% Ir 5p", "DFT's"], [103.0, 46.7, 2, "97% Ir 5s", "DFT's"], [282.8, 435.4, 8, "99% C 1s", "DFT's"], [287.3, 435.9, 4, "100% C 1s", "DFT's"], [525.2, 793.8, 6, "100% O 1s", "DFT's"], [675.4, 1012.8, 12, "100% F 1s", "DFT's"]], "BEB_cross_section_Å²": {"10 eV": 0.497, "12 eV": 1.57, "15 eV": 3.32, "20 eV": 7.48, "30 eV": 15.6, "50 eV": 23.8, "70 eV": 26.8, "100 eV": 27.7, "200 eV": 24.2, "500 eV": 15.4, "1000 eV": 9.65}, "its_peak": {"eV": 96, "Å²": 27.7}, "BEB_rate_coefficient_for_Maxwellian_electrons_m³_per_s": {"kT = 2 eV": 7.7e-16, "kT = 3 eV": 5.1e-15, "kT = 5 eV": 3e-14, "kT = 10 eV": 1.6e-13}, "agreement": "Its first level, at 8.37 eV, is 2% below ωB97M-V's vertical ionisation energy without its spin–orbit shift. Its peak is 21% above that on Hartree–Fock's levels, and its rate at kT = 3 eV is 56% above theirs."}, "in_ωB97M-V": {"dipole_moment_D": 1.18, "mean_polarisability_Å³": 19.4}, "atoms_in_ωB97X-D3(BJ)_Å": "Ir 0.000 0.000 0.000; F 4.370 1.102 -0.896; C 4.178 -0.175 -0.542; F 5.206 -0.550 0.233; F 4.197 -0.928 -1.650; C 2.824 -0.331 0.179; O 1.866 0.053 -0.563; C 2.792 -0.847 1.476; C 1.609 -1.028 2.200; C 1.671 -1.609 3.627; F 1.179 -0.722 4.504; F 0.934 -2.725 3.698; F 2.924 -1.911 3.997; O 0.433 -0.762 1.821; H 3.735 -1.123 1.941; C -0.529 0.687 -1.626; O -0.867 1.112 -2.635", "run_times": ["ωB97X-D3(BJ) relaxations of a neutral species, with its vibrations, and its single points in four functionals and with spin–orbit coupling, and its ions at that structure, its Hartree–Fock orbitals and its dipole in small fields, in PySCF (17 atoms): 2,391 s on 16 vCPUs (AMD EPYC).", "ωB97X-D3(BJ) single points of a neutral and its cation, with the neutral's Hartree–Fock orbitals and G0W0 levels, in PySCF (17 atoms): 358 s on 32 vCPUs (AMD EPYC)."]}